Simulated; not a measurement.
{"subject": "Diffusion of one F adatom on bare Si(100), with buckled dimers (p(2×2))", "series": ["Adatoms on bare Si(100), with buckled dimers (p(2×2)), in which the adatom changes", "F adatoms on bare faces of compounds and semiconductors, in which the substrate changes"], "substrate": "The cell has H₁₆Si₅₆ and one adatom, in 10.87 × 10.87 Å at 90°, and is 24.7 Å high. The slab was cut from the bulk crystal, with 7 atomic layers and an H-capped back. The lowest 2 layers and their H are held. Its lattice constants are r²SCAN+rVV10's. The p(2×2) buckling stands in for the real face's closely related c(4×2). The clean slab was relaxed in each semilocal method, also from one random shake, which found nothing lower by over 0.02 eV.", "method": {"r²SCAN+rVV10": "Plane-wave PAW in the DFT code, with a cutoff of 570 eV (the middle of a smooth one), 2 × 2 k-points shifted off Γ, Gaussian smearing of 0.01 eV extrapolated to zero, and a dipole correction. Spin is collinear, with a free moment. Each site and saddle is converged to 0.03 eV/Å on DFT's own forces, and each saddle's DFT curvature along its path is negative or nearly zero, unless a doubt says otherwise. Forces had an SCF tolerance of 1e-6 eV an atom, which is looser than the default. Each energy had the default, and the program's search for lower electronic states.", "rev-vdW-DF2": "Converged in the same way in the same cell, with a cutoff of 510 eV. Its points began at r²SCAN+rVV10's, and it had no search of its own for other sites or paths.", "PBEsol": "Converged in the same way in the same cell, with a cutoff of 510 eV. Its points began at r²SCAN+rVV10's, and it had no search of its own for other sites or paths.", "HSE06+D3(BJ)": "Single points on r²SCAN+rVV10's structures, at 510 eV, with the search for lower electronic states. D3 has its published weights, under which its coefficients can jump along a path, so the barriers are HSE06's without it. Only each route's highest saddle was repeated.", "search": "The learned potential PET-MAD-S v1.6.0, corrected to this case's 145 r²SCAN+rVV10 points, proposed the structures. From 17 unlike places it found 15 sites and traced 91 paths between sites. Exchange with the surface's atoms isn't covered. Every energy here is DFT's, but which sites a saddle joins, and the stability of each point in other directions, rest on that corrected potential. Routes that stop at a minimum beneath the surface weren't sought.", "left_out": "The energies have no zero-point or thermal part, and no spin–orbit coupling. The cell is neutral, and the surface has no defects but those named."}, "known_errors": ["Against 87 measured barriers on flat faces, mostly of metals, r²SCAN+rVV10's median error is 26% (0.08 eV), more often too high than too low, which misses our mark of 20%. Between cases that share an adatom or a substrate and differ by over 0.1 eV, it has the right order in 169 of 186 pairs, with a mean error of 47% of the mean difference. The measurements have errors too, and those of different laboratories sometimes differ severalfold. Only 9 of them aren't on metals (Ge(001), Si(001), TiO2(110), graphene), and there the median error is 31% (0.09 eV), or 26% in PBEsol.", "Against 26 measured adsorption energies of metal atoms, nearly all on metals, r²SCAN+rVV10's median error is 26% (0.53 eV; always guessing the measured median gives 15%), and it binds too strongly in 21. That misses our mark of 10%.", "A harder search from other starts, begun on another potential, was made for 19 random cases of this sort (4 slower ones, on the less symmetric faces above all, had not ended, and may do worse). It changed 1 of 18 barriers by over 0.03 eV (+0.12 eV), and 3 more had a value in only one of the searches. Rearranged structures are only met by chance, and it met one over 0.1 eV below the usual search's lowest in 4 of those cases. In one its lowest site was 0.1 eV (3%) lower.", "Thicker or wider slabs of this sort weren't tried with an adatom."], "meanings": "An adsorption energy is from the clean slab and the free atom, and is negative where the atom binds. A barrier for hopping is the highest saddle on the lowest route that was found from the adatom's lowest site to a copy of it, less that site's energy. A structure counts as rearranged, and not as a site, if an atom of the slab has left its place, or if the adatom lies over 2 Å below where it would touch the slab from above (by covalent radii).", "doubts": ["Some of these results are doubtful; see the notes after them."], "energies_eV": {"barrier for hopping, in the easiest direction": {"r²SCAN+rVV10": 1.905, "rev-vdW-DF2": 1.611, "PBEsol": 1.38, "HSE06": 2.021}, "adsorption energy": {"r²SCAN+rVV10": -5.65, "rev-vdW-DF2": -5.593, "PBEsol": -5.737, "HSE06+D3(BJ)": -5.41}}, "agreement_between_methods": ["The barrier for hopping spans 0.641 eV among these 4 methods, or 37% of their mean size.", "The adsorption energy spans 0.327 eV among these 4 methods, or 6% of their mean size.", "They agree on the sign of each energy that more than one of them gives."], "rates_per_second": {"about": "At 25, 100, 250 and 400 °C, for crossing one copy of that saddle from the site that its barrier counts from, by transition-state theory with no tunnelling or recrossing. The prefactors haven't been checked against measurements, and an error of 0.1 eV in a barrier changes a rate 49-fold at 25 °C and 5.6-fold at 400 °C.", "hopping, in the easiest direction": {"prefactor": "6.2e12, 7.8e12, 1.1e13, 1.4e13 (assumed to be kT/h, so these rates may be tenfold off or more)", "r²SCAN+rVV10": "3.9e-20, 1.5e-13, 4.8e-6, 7.7e-2", "rev-vdW-DF2": "3.6e-15, 1.4e-9, 3.3e-3, 1.2e1", "PBEsol": "2.9e-11, 1.8e-6, 5.5e-1, 6.5e2", "HSE06": "4.3e-22, 3.9e-15, 3.7e-7, 1.0e-2", "fastest_over_slowest": "6.8e10, 4.5e8, 1.5e6, 6.3e4"}}, "routes_in_r²SCAN+rVV10": {"barrier for hopping, in the easiest direction": "Routes of this height span the whole plane. On the corrected potential one of them has 20 moves, of 2.2, 0.3, 0.1, 0.1, 0.2, 0.6, 0.1, 0.1, 0.3, 2.2, 2.2, 0.3, 0.1, 0.1, 0.6, 0.2, 0.1, 0.1, 0.3 and 2.2 Å, and advances by (-5.4, -5.4) Å. A move of under 0.3 Å is the surface's own rearrangement, such as a dimer's flip."}, "sites_and_saddles_in_r²SCAN+rVV10": {"lowest site": {"nearest_neighbours_A": "1 Si at 1.61", "height_over_the_clean_slab's_outermost_atom_A": 1.2, "most_displaced_atom_of_the_slab": "Si, by 0.55 Å", "adatom's_Bader_charge_e": -0.88, "adatom's_Hirshfeld_moment_muB": 0.0, "cell's_moment_muB": 1.0, "highest_filled_and_lowest_empty_level_at_the_sampled_k_points_from_the_vacuum_eV": {"r²SCAN+rVV10": [-5.44, -4.87], "HSE06+D3(BJ)": [-5.6, -4.69]}, "atoms_around_the_adatom_A": "F 0.00 0.00 0.00; Si 0.40 -0.40 -1.51; Si 1.42 1.38 -2.66; Si -1.39 -1.42 -2.66; Si 2.09 -2.10 -1.52; Si 3.08 2.34 -1.22; Si -2.34 -3.08 -1.22"}, "saddle of the hop": {"energy_over_the_lowest_site_eV": 1.905, "nearest_neighbours_A": "1 Si at 1.85, 1 Si at 2.06", "height_over_the_clean_slab's_outermost_atom_A": 0.28, "most_displaced_atom_of_the_slab": "Si, by 0.87 Å", "adatom's_Hirshfeld_moment_muB": 0.0, "adatom's_rough_share_of_the_motion_along_the_path": 0.42, "atoms_around_the_adatom_A": "F 0.00 0.00 0.00; Si 0.85 0.33 -1.61; Si 0.30 -1.79 -0.96; Si 2.92 1.08 -1.10; Si -1.74 -2.50 -1.75; Si -0.36 1.81 -3.01; Si 1.97 -3.29 -0.22; Si -1.84 3.16 -1.74; Si -3.47 2.20 -0.28; Si 2.55 -0.77 -3.15"}}, "clean_surface": {"band_edges_on_a_Γ_centred_2x2_mesh_from_the_vacuum_eV": {"r²SCAN+rVV10": [-5.36, -4.98], "HSE06+D3(BJ)": [-5.52, -4.79]}, "the_same_at_the_k_points_of_the_adatom's_runs,_which_can_miss_the_edges": {"r²SCAN+rVV10": [-5.35, -4.9], "HSE06+D3(BJ)": [-5.51, -4.7]}}, "free_atom": {"moment_muB": {"r²SCAN+rVV10": 1.0, "rev-vdW-DF2": 1.0, "PBEsol": 1.0, "HSE06+D3(BJ)": 1.0}}, "notes_on_the_results": {"doubts": ["In r²SCAN+rVV10 the saddle of the hop has partly filled or nearly touching levels, so the energy and moment there may depend on the cell and the k-mesh, and no polaron was sought.", "For the lowest site, saddle of the hop and clean slab, the program warned in HSE06+D3(BJ) that D3's coefficients switch near this geometry, which affects the adsorption energy.", "In HSE06+D3(BJ) the saddle of the hop has partly filled or nearly touching levels, so the energy and moment there may depend on the cell and the k-mesh, and no polaron was sought."]}, "run_times": ["r²SCAN+rVV10 relaxation of a clean slab (72 atoms): 61 s on 16 vCPUs (AMD EPYC).", "search for sites and paths on the learned potential PET-MAD-S v1.6.0 (73 atoms): 411 s on 8 vCPUs (Intel Xeon).", "r²SCAN+rVV10 single points that steer the search in the DFT code, 31 runs (73 atoms): 34 to 322 s each on 16 vCPUs (AMD EPYC, AMD EPYC 9755, Intel Xeon, Intel Xeon 6975P-C, Intel Xeon Platinum 8259CL).", "search for sites and paths on the learned potential PET-MAD-S v1.6.0, corrected to the DFT points so far, 3 runs (73 atoms): 586 to 1,556 s each on 8 vCPUs (AMD EPYC).", "r²SCAN+rVV10 points that settle a minimum, and its search for lower states, in the DFT code, 3 runs (73 atoms): 170 to 345 s each on 16 vCPUs (AMD EPYC, Intel Xeon).", "r²SCAN+rVV10 points that settle a saddle, and its search for lower states, in the DFT code, 11 runs (73 atoms): 219 to 839 s each on 16 vCPUs (AMD EPYC, AMD EPYC 9755, Intel Xeon, Intel Xeon 6975P-C, Intel Xeon Platinum 8488C).", "search for sites and paths on the learned potential PET-MAD-S v1.6.0, corrected to the DFT points so far, 7 runs (73 atoms): 984 to 3,024 s each on 16 vCPUs (AMD EPYC).", "r²SCAN+rVV10 single point of a clean slab, with the search for lower states, in the DFT code (72 atoms): 76 s on 16 vCPUs (AMD EPYC).", "r²SCAN+rVV10 states of a free atom in the DFT code (1 atoms): 36 s on 8 vCPUs (AMD EPYC).", "r²SCAN+rVV10 single point of a clean slab, for its band edges, in the DFT code (72 atoms): 7 s on one H100.", "rev-vdW-DF2 relaxation of a clean slab, 2 runs (72 atoms): 26 to 85 s each on 16 vCPUs (AMD EPYC).", "rev-vdW-DF2 single point of a clean slab, with the search for lower states, in the DFT code (72 atoms): 47 s on 16 vCPUs (AMD EPYC).", "rev-vdW-DF2 states of a free atom in the DFT code (1 atoms): 24 s on 8 vCPUs (AMD EPYC).", "rev-vdW-DF2 points that settle a minimum, and its search for lower states, in the DFT code, 2 runs (73 atoms): 122 to 165 s each on 16 vCPUs (Intel Xeon).", "rev-vdW-DF2 points that settle a saddle, and its search for lower states, in the DFT code, 3 runs (73 atoms): 136 to 670 s each on 16 vCPUs (AMD EPYC, Intel Xeon).", "PBEsol relaxation of a clean slab, 2 runs (72 atoms): 13 to 61 s each on 16 vCPUs (AMD EPYC).", "PBEsol single point of a clean slab, with the search for lower states, in the DFT code (72 atoms): 36 s on 16 vCPUs (AMD EPYC).", "PBEsol states of a free atom in the DFT code (1 atoms): 11 s on 8 vCPUs (AMD EPYC).", "PBEsol points that settle a minimum, and its search for lower states, in the DFT code, 2 runs (73 atoms): 84 to 126 s each on 16 vCPUs (AMD EPYC).", "PBEsol points that settle a saddle, and its search for lower states, in the DFT code, 3 runs (73 atoms): 132 to 174 s each on 16 vCPUs (AMD EPYC, Intel Xeon).", "HSE06+D3(BJ) single point of a clean slab, with the search for lower states, in the DFT code (72 atoms): 26 s on one H100.", "HSE06+D3(BJ) states of a free atom in the DFT code (1 atoms): 23 s on 8 vCPUs (AMD EPYC).", "HSE06+D3(BJ) single point of a clean slab, for its band edges, in the DFT code (72 atoms): 10 s on one H100.", "HSE06+D3(BJ) single points, with the search for lower states, in the DFT code (73 atoms): 49 s on one H100."]}